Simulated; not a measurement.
{"formula": "Rb2LiNp3S8", "space_group": "P1", "property": "band gap", "method": {"name": "HSE06, without phonons or spin–orbit coupling", "program": "dft", "known_error": "We have no test on such magnets, and in our tests on four magnetic dioxides of actinides HSE06 missed the measured gap by 0.3 eV on average."}, "notes": ["The least direct gap is taken within one spin.", "Spin–orbit coupling, which is left out, splits a partly filled f shell, and may change this gap markedly.", "Coordinates of k are in the reciprocal axes of the conventional cell.", "The remaining notes are on the crystal's structure and ground state.", "A partly filled 5f shell has several states in r²SCAN, and a calculation can end in one that is up to 0.1 eV per atom above the lowest, with another gap and another ranking of the magnetic orders. An order of the 5f electrons can distort a crystal far more here than it really does: in our tests it strained a cubic one by 3.5%.", "The ground state's moments on neptunium are the spins alone, without the orbital moments that spin–orbit coupling brings. The real moments on neptunium, and their order, may be quite different, or they may vanish.", "r²SCAN puts the filled 5f levels of neptunium too high and the empty ones too low, so the real gap may be much wider than r²SCAN's.", "r²SCAN+rVV10 can choose the wrong magnetic order, or give one to a crystal that really has none."], "caution": "The crystal's structure or ground state is in some doubt; see the notes after the results.", "values": {"band_gap_eV": 1.38, "gap_type": "indirect", "valence_top_at": "zone-boundary point k = (0, 0.5, −0.5)", "conduction_bottom_at": "zone-boundary point k = (0.5, 0.5, 0.5)", "least_direct_gap_eV": 1.54, "least_direct_gap_at": "zone-boundary point k = (0.5, 0, 0.5)", "band_gap_with_spin_orbit_eV": null}, "structure": {"cell": {"a": 7.918, "b": 7.935, "c": 8.073, "alpha": 89.89, "beta": 75.87, "gamma": 60.13}, "sites": [["Rb", "1a", 0, 0, 0], ["Rb", "1a", 0.3159, 0.3434, 0.0037], ["Li", "1a", 0.1501, 0.4237, 0.5115], ["Np", "1a", 0.1657, 0.9172, 0.4884], ["Np", "1a", 0.6608, 0.4213, 0.4959], ["Np", "1a", 0.6608, 0.9169, 0.4963], ["S", "1a", 0.0424, 0.2246, 0.3148], ["S", "1a", 0.05, 0.7282, 0.3159], ["S", "1a", 0.2714, 0.108, 0.6741], ["S", "1a", 0.279, 0.6185, 0.6753], ["S", "1a", 0.5609, 0.7171, 0.3064], ["S", "1a", 0.5692, 0.2226, 0.3166], ["S", "1a", 0.7488, 0.6164, 0.6757], ["S", "1a", 0.7664, 0.1181, 0.6831]], "relaxed_in": "r²SCAN+rVV10", "starting_structure": "a calculated one from the Alexandria database"}, "ground_state": {"method": "r²SCAN+rVV10", "program": "dft", "energy_above_hull_meV_per_atom": 89, "band_gap_eV": 0.57, "band_gap_with_spin_orbit_eV": 0.51, "magnetic_order": "ferromagnetic", "kind_of_order_is_decided_in_this_method": false}, "notes_on_the_results": {"notes": ["Both edges belong to the majority spin.", "HSE06 with spin–orbit coupling isn't set up here for magnets. The change that the coupling makes in r²SCAN+rVV10 would leave a gap of 1.32 eV, but what it does to this partly filled shell there needn't hold in HSE06.", "The remaining notes are on the crystal's structure and ground state.", "The crystal's relaxation began in space group R3m with 14 atoms in the primitive cell, and didn't keep that symmetry.", "The magnetic order is undecided, since an order that lay near or below parallel spins in rougher runs has no final run on this structure."]}, "run_times": {"this_property": ["HSE06 single point with band energies, with its SCF unconverged (14 atoms, 3×3×3 k-mesh, bands at 9 k-points, spin-polarised): 1.8 min on 16 vCPUs (Intel Xeon).", "HSE06 single point with band energies, 2 runs (14 atoms, 3×3×3 k-mesh, bands at 9 k-points, spin-polarised): 23 to 59 min each on 16 vCPUs (Intel Xeon).", "PBEsol+U single point, 2 runs (14 atoms, 8 k-points, spin-polarised): 32 s to 5.2 min each on 4 vCPUs (Intel Xeon).", "PBEsol+U search for the lowest filling of the orbitals (14 atoms, 8 k-points, spin-polarised, light settings): 4.3 min on 4 vCPUs (Intel Xeon).", "Together these used 23 vCPU-hours."]}}